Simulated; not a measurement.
{"formula": "La3ZnSn", "space_group": "C2/m", "property": "electric field gradients and quadrupole couplings", "method": {"name": "r²SCAN", "program": "dft", "known_error": "In our tests on 74 crystals, 83 quadrupole couplings of various elements lay typically 10% from the measured ones, and within 25% four times in five, though small ones can be far off."}, "notes": ["The gradients are for atoms at rest. Vzz is the tensor's principal value of largest size. A coupling is the size of eQVzz/h, for the isotope's tabulated quadrupole moment Q (Stone, IAEA, INDC(NDS)-0833, 2021). A site's number counts its element's sites in the structure's order.", "Spin–orbit coupling is left out, which can move the gradients at and beside Sn. In our tests it moved some heavy elements' by next to nothing, and Bi's in Bi₂Se₃ by over half."], "caution": "Some of these results are doubtful; see the notes after them.", "values": {"sites": {"La1": {"Vzz_1e21_V_per_m2": 12.7, "asymmetry": 0.36, "Vzz_axis": "towards a neighbouring La", "isotope": "139La", "quadrupole_coupling_size_MHz": 63.0, "highest_NQR_line_MHz": 13.3}, "La2": {"Vzz_1e21_V_per_m2": -13.2, "asymmetry": 0.49, "Vzz_axis": "at 57° to its shortest bond (to Sn)", "isotope": "139La", "quadrupole_coupling_size_MHz": 66.0, "highest_NQR_line_MHz": 13.8}, "La3": {"Vzz_1e21_V_per_m2": -5.09, "asymmetry": 0.44, "Vzz_axis": "at 89° to its shortest bond (to Zn)", "isotope": "139La", "quadrupole_coupling_size_MHz": 25.3, "highest_NQR_line_MHz": 5.32}, "Zn": {"Vzz_1e21_V_per_m2": 4.32, "asymmetry": 0.42, "isotope": "67Zn", "quadrupole_coupling_size_MHz": 12.8, "highest_NQR_line_MHz": 3.7}, "Sn": {"Vzz_1e21_V_per_m2": 8.78, "asymmetry": 0.01}}}, "structure": {"cell": {"a": 18.809, "b": 4.767, "c": 6.935, "beta": 94.31}, "sites": [["La", "4i", 0.0028, 0, 0.2719], ["La", "4i", 0.2093, 0, 0.6151], ["La", "4i", 0.3783, 0, 0.9698], ["Zn", "4i", 0.2234, 0, 0.0882], ["Sn", "4i", 0.4027, 0, 0.4805]], "relaxed_in": "r²SCAN", "starting_structure": "a calculated one from the Alexandria database"}, "ground_state": {"method": "r²SCAN", "program": "dft", "energy_above_hull_meV_per_atom": 89, "magnetic_order": "none"}, "notes_on_the_results": {"notes": ["At Zn and Sn, a coarser mesh of k-points may change the gradient by up to a quarter, or by 0.04 × 10²¹ V/m² where it is small."]}, "run_times": {"this_property": ["r²SCAN single point with electric field gradients, 2 runs (10 atoms): 26 s (756 k-points) and 42 s (1,296 k-points) on 16 vCPUs (AMD EPYC)."]}}